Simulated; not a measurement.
{"formula": "HfZr2Al4C6", "space_group": "R-3m", "property": "relaxed structure and formation energy", "method": {"name": "r²SCAN", "program": "dft", "known_error": "On alloys and other crystals with few anions or none in our tests, it missed measured formation enthalpies by 0.05 eV per atom and volumes by 1.5% on average. Its competing phases and elements may have used any of our builds. Put on one zero, their energies agreed within 0.13 meV per atom in nine of ten, but about one magnetic run in fifty ended in another state."}, "notes": ["A learned potential took the relaxation's first steps, and DFT finished it. No distortion of lower symmetry was looked for, except any that an order of spins or orbitals brings, so the crystal may be unstable against one.", "The values with spin–orbit coupling rest on a further run, with no atom moved. All the others leave it out.", "The hull is built from a list of measured and predicted phases of these elements, in the same method. Most of those were relaxed by a learned potential and then loosely by DFT, which in a few left the potential's cell as it was.", "In our tests the cohesive energies of 22 transition metals missed by 0.4 eV per atom on average, and a compound carries its elements' errors in proportion.", "The states at the Fermi level are averaged over about 0.1 eV.", "A label such as Al1 counts that element's sites, in the structure's order.", "Our list of phases has no other structure of this formula, so none was compared."], "structure": {"cell": {"a": 3.331, "c": 49.051}, "sites": [["Hf", "3a", 0, 0, 0], ["Zr", "6c", 0, 0, 0.3881], ["Al", "6c", 0, 0, 0.1479], ["Al", "6c", 0, 0, 0.2316], ["C", "6c", 0, 0, 0.0833], ["C", "6c", 0, 0, 0.1921], ["C", "6c", 0, 0, 0.3062]], "relaxed_in": "r²SCAN", "before_relaxation": {"source": "a calculated one, made by putting other elements into a structure from the Materials Project or the Crystallography Open Database and relaxing it with the learned potential PET-OMat", "space_group": "R-3m", "cell": {"a": 3.341, "c": 49.075}, "sites": [["Hf", "3a", 0, 0, 0], ["Zr", "6c", 0, 0, 0.3879], ["Al", "6c", 0, 0, 0.1478], ["Al", "6c", 0, 0, 0.2319], ["C", "6c", 0, 0, 0.0832], ["C", "6c", 0, 0, 0.1922], ["C", "6c", 0, 0, 0.3062]]}}, "values": {"formation_energy_eV_per_atom": -0.593, "energy_above_hull_meV_per_atom": 29, "cohesive_energy_eV_per_atom": 6.58, "band_gap_eV": 0.0, "states_at_fermi_level_per_eV_per_atom": 0.14, "unenhanced_sommerfeld_coefficient_mJ_per_K2_per_mol_of_atoms": 0.34, "density_g_per_cm3": 5.72, "volume_Å3_per_atom": 12.09, "magnetic_order": "none", "formation_energy_with_spin_orbit_eV_per_atom": -0.593, "band_gap_with_spin_orbit_eV": 0.0, "states_at_fermi_level_with_spin_orbit_per_eV_per_atom": 0.14, "dimensions_of_bonding": 3, "is_polar": false, "nearest_neighbours_Å": {"Al–C": 1.94, "Hf–C": 2.34, "Zr–C": 2.35}, "neighbours": {"Hf": "6 C at 2.34 Å, 6 Zr at 3.30 Å and 6 Hf at 3.33 Å [HfC₆ octahedron]", "Zr": "6 C (3 at 2.35 and 3 at 2.38 Å), 3 Al at 3.00 Å, 3 Hf at 3.30 Å and 6 Zr at 3.33 Å [ZrC₆ octahedron]", "Al1": "4 C (3 at 1.95 and 1 at 2.17 Å) and 3 Al at 2.66 Å [AlC₄, with angles of 100 and 117°]", "Al2": "4 C (1 at 1.94 and 3 at 2.13 Å), 3 Al at 2.97 Å and 3 Zr at 3.00 Å [AlC₄ tetrahedron, angles 103 to 115°]", "C1": "3 Al at 2.13 Å and 3 Zr at 2.38 Å", "C2": "5 Al (1 at 1.94, 3 at 1.95 and 1 at 2.17 Å)", "C3": "3 Hf at 2.34 Å and 3 Zr at 2.35 Å"}, "lowest_mixture_of_other_formulas": [{"formula": "Zr2Al3C4", "space_group": "P6_3/mmc", "share_of_atoms": 0.692, "formation_energy_eV_per_atom": -0.609, "structure_is_from": "the Materials Project"}, {"formula": "Hf3Al3C5", "space_group": "P6_3/mmc", "share_of_atoms": 0.282, "formation_energy_eV_per_atom": -0.713, "structure_is_from": "the Materials Project"}, {"formula": "C", "share_of_atoms": 0.026}], "energy_above_that_mixture_meV_per_atom": 29}, "notes_on_the_results": {"notes": ["Through its 6 C, Hf shares edges with 6 Hf and 6 Zr, and corners with 6 Zr. Through its 6 C, Zr shares edges with 3 Hf, 6 Zr and 3 Al, and corners with 3 Hf and 3 Al. Through its 4 C, Al1 shares edges with 3 Al, and corners with 10 Al (Al–C–Al 100 to 180°). Through its 4 C, Al2 shares edges with 3 Zr, and corners with 3 Zr and 10 Al (Al–C–Al 100 to 180°).", "The formation energy is relative to hcp Hf, ω-Zr (lower in r²SCAN than its usual form), fcc Al and graphite.", "No moments survive from a start with parallel spins."]}, "run_times": {"relaxation_and_ground_state": ["The learned potential PET-MAD, first guess at the structure, which DFT may not use (13 atoms): 13 s on 4 vCPUs (AMD EPYC).", "r²SCAN single point, 4 runs (13 atoms): from 9 s (64 k-points, spin-polarised) to 22 s (256 k-points, spin-polarised, light settings) on 4 vCPUs (Intel Xeon), summing to 66 s.", "r²SCAN relaxation (13 atoms, 242 k-points, 5 steps): 8 s on 16 vCPUs (Intel Xeon).", "r²SCAN single point with band energies (13 atoms, 361 k-points, bands at 165 k-points): 5 s on 16 vCPUs (AMD EPYC).", "r²SCAN single point with density of states (13 atoms, 169 k-points, 1,352-point k-mesh for the density of states): 13 s on 4 vCPUs (Intel Xeon Platinum 8488C).", "r²SCAN+SOC single point with density of states (13 atoms, 169 k-points, 1,352-point k-mesh for the density of states): 32 s on 4 vCPUs (AMD EPYC 9R45).", "Together these used 12 vCPU-minutes."]}}